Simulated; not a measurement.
{"material": "amorphous SiO₂/largely crystalline HfO₂ with an oxide layer of 50% Ba and 50% P", "family": "dipole layers between amorphous silica and largely crystalline hafnia", "design": {"dopant": "P", "codopant": "Ba", "share": 50}, "added_cations_1e14_per_cm2": {"Ba": 3.63, "P": 3.63}, "method": "Learned potentials made this structure. NEP89 quenched the two films, and PET-MAD relaxed them, and then, with every mass set to 25 u, melted the middle of the stack at 5000 K, held it at 3200 K for 4.5 ps, cooled it to 1400 K in 9 ps and then to 100 K, and relaxed it. r²SCAN in our DFT code at 500 eV (PAW, Γ point, dipole correction) then relaxed it for up to 12 steps, towards 0.12 eV/Å. Atoms tagged 0 stayed where the potentials put them, and those tagged 2 moved as one body. The undoped stacks' and crystalline oxides' values were calculated beforehand in our DFT code, with the same PAW files. A threshold shift is the vacuum step of a blank, which is the same stack with a layer of HfO₂, less this stack's. In trials with P alone, no chain of bonds joined the silica to the hafnia in 3 of 16 cells. The shift of such a cell is that of two separate faces with the oxide between them, and not of a bonded gate stack.", "check_against_measurements": {"summary": "This method missed its check against measured shifts twice. At first, against the stack with no layer, only three of La, Al, Y, Mg and Sc had the right sign, where four were asked. The blank was brought in after that, and Ti, Ta, Sr and three lanthanides were tried, the last with Y standing in for them in the melt. Differences between layers were then 0.32 V off (root mean square), where 0.25 was allowed and predicting no change gives 0.44. Against the blank, ten of the 11 shifts were too negative, and two of the three measured as positive weren't reproduced. The most negative shift was about twice the largest reported for it, and for the four new elements with negative measured shifts, differences were no better than predicting none. So the check supports a large change's direction, and not its size. Most measured doses are unknown, and two values are inferred from abstracts. The other elements, and the gap, thickness and energy, are unchecked.", "properties": {"threshold shift": {"bar": "missed, with differences between layers 0.32 V off, where 0.25 was allowed and predicting no change gives 0.44, and two of three measured positive shifts not reproduced", "least_change_taken_as_resolved": "0.75 V"}}}, "limits": "There is no silicon channel, gate metal or fixed charge, and the layer was put at the interface by hand. The potentials have no explicit long-range electrostatics. PET-MAD's energies favour large dipoles more than r²SCAN's do, so it probably exaggerates differences between layers. The slab's free faces can set its gap. The melt's height is fixed by an assumed volume for each oxide, which the added thickness mostly repeats.", "zero_of_the_shifts": "The blank only adds HfO₂ to HfO₂, which should shift nothing, yet its vacuum step lies 0.26 ± 0.05 V from that of the stack with no layer, for an unknown cause. So the zero of these shifts is unsure by about that much, and those from the blank were mostly more negative than the measured ones.", "cells": 128, "threshold_shift_V": {"mean": -0.84, "standard_error": 0.082}, "added_thickness_angstrom": {"mean": 3.448, "standard_error": 0.027}, "slab_gap_r2SCAN_plus_HSE06_opening_eV": {"mean": 4.794, "standard_error": 0.071}, "energy_per_cation_from_crystalline_oxide_eV": {"mean": -1.714, "standard_error": 0.036}, "single_cells_shifts_V": [-2.88, -2.0, -0.79, 0.08, -0.27, -0.39, -0.15, -2.22, -0.35, -0.98, -1.72, -0.03, -0.74, -1.93, -1.11, -1.66, -1.88, -2.94, -0.6, -0.01, -0.81, -0.79, -2.38, -0.77, -1.89, 1.53, -0.44, -1.12, -0.56, -1.38, -0.35, -1.16, -0.69, -0.58, -0.34, -1.89, -1.71, -1.33, 0.41, -0.79, -0.68, -1.06, 0.96, -0.61, 0.53, 1.37, -0.71, -0.73, -1.74, -0.68, 1.29, -1.0, -0.76, -0.58, -1.73, 0.16, -1.68, 0.03, 0.73, -2.2, -1.55, -2.02, -0.81, -0.23, -1.28, -0.57, -1.24, -0.7, -1.61, 0.11, -1.84, 1.03, 1.94, -1.26, -0.16, -1.58, 0.79, 0.03, -0.66, -0.84, -1.81, 0.23, -0.62, -0.83, -1.73, -1.67, -1.4, -0.1, 0.15, -0.62, -0.61, -1.74, -1.01, -0.31, -0.89, -1.93, -0.33, 0.26, -1.44, -0.57, -2.2, -0.64, -1.35, -1.38, 1.11, -1.12, -1.68, -0.85, -0.69, -1.0, 0.3, -0.94, -2.61, -1.99, -1.72, -1.84, -1.01, -1.73, -1.05, -0.18, -1.76, -1.46, 0.34, -1.03, -0.46, -2.49, -0.02, 0.04], "report": "Means over 128 cells, each ± its standard error. Learned potentials melted, quenched and relaxed them, and r²SCAN relaxed their middles further.\nThreshold shift from the blank: −0.84 ± 0.08 V. Single cells scatter by 0.93 V, with quartiles of −1.63, −0.80 and −0.33 V.\nThat is a dipole of −0.31 ± 0.03 D for each added cation, counted positive where the hafnia's side is positive.\nFrom the stack with no layer, the shift would be −0.58 ± 0.09 V. The check against measurements didn't settle which zero is better.\nFormal ionic charges on the same atoms, with no electronic screening, would give −1.30 ± 0.27 V from the blank.\nIn 4 of the cells, HSE06 at fixed atoms moves the shift by −0.06 ± 0.03 V. That isn't included.\nNo measured shift was compared for Ba.\nNo measured shift was compared for P.\nBa: effective coordination number 5.5, with Ba–O bonds of 2.71 Å. Of its oxygens, 31% also bind Si and 47% Hf. Its depths have a standard deviation of 1.5 Å.\nP: effective coordination number 3.9, with P–O bonds of 1.54 Å. Of its oxygens, 14% also bind Si and 54% Hf. Its depths have a standard deviation of 1.6 Å.\nAgainst the stack with no layer, Si–O–Si bridges change by +1.5 ± 0.2 a cell, and oxygens on just one Si by −2.7 ± 0.3. Against the blank, whose HfO₂ itself opens about two bridges, they change by +3.5 ± 0.2 and −6.8 ± 0.3.\nThickness added to the stack with no layer: +3.45 ± 0.03 Å. The melt was held 3.46 Å taller, by an assumed 47.6 Å³ for each added cation with its oxygen, so this thickness mostly repeats an input.\nGap of the whole slab: 4.79 ± 0.07 eV, against 5.09 in the blank. It is r²SCAN's mean of 3.80 eV, plus the 0.99 eV that HSE06 adds in 4 of the cells.\nIn r²SCAN the highest filled state lies 94% on O, with 24% in the two unmelted outer layers. In r²SCAN the lowest empty state lies 52% on O, 35% on Hf, 11% on Si, with 65% in the two unmelted outer layers. A state's shares are as our DFT code divides it among the atoms, and another division would give other shares.\nEnergy to take in a cation from BaO (space group 225, relaxed in r²SCAN in VASP) and P₂O₅ (space group 62, relaxed in r²SCAN in VASP): −1.71 ± 0.04 eV. It includes what the fast quench leaves in the glass.\nIn trials with P alone, no chain of bonds joined the silica to the hafnia in 3 of 16 cells. The shift of such a cell is that of two separate faces with the oxide between them, and not of a bonded gate stack.\nr²SCAN's root mean square force on the melted atoms was 0.26 eV/Å before it relaxed them. The largest force left in a cell has a median of 0.10 eV/Å, and is at most 2.35.", "run_times": ["melt and quench of 2 cells with the learned potential PET-MAD, 64 runs (166 atoms): 2,567 to 7,205 s each on 4 vCPUs (AMD EPYC, Intel Xeon).", "r²SCAN relaxation in our DFT code, 128 runs (166 atoms): 124 to 1,775 s each on 16 vCPUs (AMD EPYC, Intel Xeon).", "HSE06 single point in our DFT code, 4 runs (166 atoms): 391 to 830 s each on 16 vCPUs (AMD EPYC)."]}